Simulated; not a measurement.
{"formula": "CsCoOsP2", "space_group": "I-4m2", "property": "Bader charges", "method": {"name": "r²SCAN, with Bader's analysis of the density", "program": "our DFT code", "known_error": "In our tests on over 100 crystals, our DFT code's and VASP's mean charges of an element differed by 0.01 e in the median, and by about 0.3 e at most, in perchlorates, where our DFT code's match a calculation with all the electrons."}, "notes": ["A Bader charge is not an oxidation state: in a salt it's usually smaller, and in an alloy it also counts how the atoms share the space.", "Our own script averages the atoms' charges, and gives any maximum of the density on a bond between two like atoms of a non-metal or metalloid to those atoms.", "Electrons between the atoms, as in an electride, count as an atom's unless the density has a maximum there.", "The values leave out spin–orbit coupling."], "structure": {"cell": {"a": 3.83, "c": 14.629}, "sites": [["Cs", "2a", 0, 0, 0], ["Co", "2c", 0, 0.5, 0.25], ["Os", "2d", 0, 0.5, 0.75], ["P", "4e", 0, 0, 0.3334]], "relaxed_in": "r²SCAN", "starting_structure": "a calculated one from the Open Quantum Materials Database"}, "values": {"mean_charges_e": {"Cs": 0.75, "Co": 0.24, "Os": -0.14, "P": -0.42}, "mean_basin_volumes_Å3": {"Cs": 32.9, "Co": 12.1, "Os": 19.3, "P": 21.5}}, "ground_state": {"method": "r²SCAN", "program": "our DFT code", "energy_above_hull_meV_per_atom": 0, "magnetic_order": "none"}, "run_times": {"this_property": ["Our DFT code, r²SCAN single point with Bader charges (5 atoms, 800 k-points): 18 s on 4 vCPUs (Intel Xeon)."]}}